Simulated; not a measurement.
{"formula": "Hf2Zn2In", "space_group": "P4/mbm", "property": "relaxed structure and formation energy", "method": {"name": "r²SCAN", "program": "dft", "known_error": "On alloys and other crystals with few anions or none in our tests, it missed measured formation enthalpies by 0.05 eV per atom and volumes by 1.5% on average. Its competing phases and elements may have used any of our builds. Put on one zero, their energies agreed within 0.13 meV per atom in nine of ten, but about one magnetic run in fifty ended in another state."}, "notes": ["A learned potential took the relaxation's first steps, and DFT finished it. No distortion of lower symmetry was looked for, except any that an order of spins or orbitals brings, so the crystal may be unstable against one.", "The values with spin–orbit coupling rest on a further run, with no atom moved. All the others leave it out.", "The hull is built from a list of measured and predicted phases of these elements, in the same method. Most of those were relaxed by a learned potential and then loosely by DFT, which in a few left the potential's cell as it was.", "In our tests the cohesive energies of 22 transition metals missed by 0.4 eV per atom on average, and a compound carries its elements' errors in proportion.", "The states at the Fermi level are averaged over about 0.1 eV.", "The formation energy is relative to hcp Hf, hcp Zn and tetragonal In."], "structure": {"cell": {"a": 6.708, "c": 4.114}, "sites": [["Hf", "4g", 0.1663, 0.6663, 0], ["Zn", "4h", 0.3726, 0.8726, 0.5], ["In", "2b", 0, 0, 0.5]], "relaxed_in": "r²SCAN", "before_relaxation": {"source": "a calculated one from the Alexandria database", "space_group": "P4/mbm", "cell": {"a": 6.77, "c": 4.125}, "sites": [["Hf", "4g", 0.1664, 0.6664, 0], ["Zn", "4h", 0.3725, 0.8725, 0.5], ["In", "2b", 0, 0, 0.5]]}}, "values": {"formation_energy_eV_per_atom": -0.277, "energy_above_hull_meV_per_atom": 16, "cohesive_energy_eV_per_atom": 3.89, "band_gap_eV": 0.0, "states_at_fermi_level_per_eV_per_atom": 0.46, "unenhanced_sommerfeld_coefficient_mJ_per_K2_per_mol_of_atoms": 1.07, "density_g_per_cm3": 10.81, "volume_Å3_per_atom": 18.51, "magnetic_order": "none", "formation_energy_with_spin_orbit_eV_per_atom": -0.277, "band_gap_with_spin_orbit_eV": 0.0, "states_at_fermi_level_with_spin_orbit_per_eV_per_atom": 0.46, "dimensions_of_bonding": 3, "is_polar": false, "nearest_neighbours_Å": {"Zn–Zn": 2.42, "Zn–In": 2.64, "Hf–Zn": 2.84}, "neighbours": {"Hf": "6 Zn (2 at 2.84 and 4 at 2.86 Å), 5 Hf (1 at 3.16 and 4 at 3.54 Å) and 4 In at 3.24 Å", "Zn": "1 Zn at 2.42 Å, 2 In at 2.64 Å and 6 Hf (2 at 2.84 and 4 at 2.86 Å)", "In": "4 Zn at 2.64 Å and 8 Hf at 3.24 Å [cuboctahedron]"}, "lowest_mixture_of_other_formulas": [{"formula": "HfZn2", "space_group": "Fd-3m", "share_of_atoms": 0.6, "formation_energy_eV_per_atom": -0.288, "structure_is_from": "the Materials Project"}, {"formula": "HfIn", "space_group": "P4/mmm", "share_of_atoms": 0.4, "formation_energy_eV_per_atom": -0.257, "structure_is_by_analogy": true}], "energy_above_that_mixture_meV_per_atom": -1}, "notes_on_the_results": {"notes": ["The crystal lies 16 meV per atom above another structure of this formula, one from OQMD in space group Cmmm. That structure has a formation energy of −0.293 eV per atom and 18.3 Å³ per atom, and is listed with 5 atoms in its primitive cell. On its own mesh of k-points, that structure's gap is zero in r²SCAN.", "No lower state came from starting with parallel or opposed spins."]}, "run_times": {"relaxation_and_ground_state": ["The learned potential PET-MAD, first guess at the structure, which DFT may not use (10 atoms): 13 s on 4 vCPUs (AMD EPYC).", "r²SCAN single point, 9 runs (10 atoms): from 5 s (192 k-points, light settings) to 73 s (180 k-points, spin-polarised, light settings) on 4 vCPUs, summing to 3.6 min.", "r²SCAN single point, 3 runs (20 atoms, 96 k-points, spin-polarised, light settings): 7 to 8 s each on 16 vCPUs, summing to 23 s.", "r²SCAN relaxation (10 atoms, 192 k-points, 6 steps): 14 s on 4 vCPUs (AMD EPYC).", "r²SCAN single point with band energies (10 atoms, 250 k-points, bands at 138 k-points): 13 s on 16 vCPUs (Intel Xeon).", "r²SCAN single point with density of states (10 atoms, 108 k-points, 864-point k-mesh for the density of states): 14 s on 4 vCPUs (AMD EPYC).", "r²SCAN+SOC single point with density of states (10 atoms, 108 k-points, 864-point k-mesh for the density of states): 30 s on 16 vCPUs (Intel Xeon).", "Together these used 35 vCPU-minutes."]}}